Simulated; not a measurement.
{"formula": "Ba(OH)2", "space_group": "P2_1/c", "property": "elastic stiffness", "method": {"name": "r²SCAN, from the stresses under strains of about 1% with the atoms relaxed, at 0 K", "program": "dft", "known_error": "In our tests of r²SCAN on semiconductors and insulators without moments, the bulk modulus was typically 6% from the measured one (167 crystals), and the shear modulus 4%, mostly too high (57)."}, "notes": ["The constants are the independent ones, in Voigt's notation, with x along a and y in the plane of a and b.", "The first three moduli are a polycrystal's, as Hill's means of Reuss's and Voigt's bounds, and they give the sound speeds and the Debye temperature. The hydrostatic bulk modulus is a single crystal's, in the limit of zero pressure. The minimum conductivity is Cahill's estimate of what vibrations alone would carry in the same solid fully disordered, at high temperature, and isn't the crystal's.", "An elastically stable crystal can still have unstable vibrations.", "The remaining notes are on the crystal's structure and ground state.", "The gap in r²SCAN is typically 20 to 30% too narrow, by our tests."], "structure": {"cell": {"a": 6.774, "b": 7.875, "c": 11.023, "beta": 122.29}, "sites": [["Ba", "4e", 0.0362, 0.0508, 0.3186], ["Ba", "4e", 0.3551, 0.643, 0.6041], ["O", "4e", 0.1131, 0.1567, 0.105], ["O", "4e", 0.2654, 0.1378, 0.9148], ["O", "4e", 0.2963, 0.5078, 0.1199], ["O", "4e", 0.3101, 0.7017, 0.8394], ["H", "4e", 0.1825, 0.231, 0.6213], ["H", "4e", 0.1979, 0.1485, 0.9741], ["H", "4e", 0.4275, 0.0364, 0.6169], ["H", "4e", 0.457, 0.7408, 0.403]], "relaxed_in": "r²SCAN", "starting_structure": "a measured one, of the deuterated compound, from the Crystallography Open Database"}, "values": {"bulk_modulus_GPa": 47.6, "shear_modulus_GPa": 21.8, "young_modulus_GPa": 56.7, "poisson_ratio": 0.3, "elastically_stable": true, "elastic_constants_GPa": {"C11": 80.6, "C12": 31.4, "C13": 35.4, "C22": 75.9, "C23": 31.9, "C33": 78.4, "C44": 18.0, "C55": 23.6, "C66": 23.7, "C15": -8.8, "C25": -1.1, "C35": -3.5, "C46": -2.8}, "density_g_per_cm3": 4.58, "hydrostatic_bulk_modulus_GPa": 47.1, "bulk_modulus_bounds_GPa": [47.1, 48.0], "shear_modulus_bounds_GPa": [21.4, 22.1], "universal_anisotropy_index": 0.19, "bulk_over_shear_modulus": 2.19, "young_moduli_along_x_y_z_GPa": [57.7, 58.2, 57.7], "linear_compressibilities_along_x_y_z_per_TPa": [6.95, 7.53, 6.73], "longitudinal_sound_speed_km_per_s": 4.09, "transverse_sound_speed_km_per_s": 2.18, "mean_sound_speed_km_per_s": 2.44, "debye_temperature_K": 313, "minimum_lattice_thermal_conductivity_W_per_m_K": 0.88}, "measured": ["Measured: density 4.495 g/cm³ (monoclinic)."], "ground_state": {"method": "r²SCAN", "program": "dft", "energy_above_hull_meV_per_atom": 0, "magnetic_order": "none"}, "run_times": {"this_property": ["r²SCAN relaxation in a fixed cell for the elastic constants, 9 runs (40 atoms, 36 k-points): from 15 s (3 steps) to 30 s (5 steps) on 16 vCPUs (AMD EPYC), summing to 3.3 min."]}}